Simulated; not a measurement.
{"formula": "ZnGa3ON3", "space_group": "P1", "property": "point defect", "of": {"defect": "Li on Zn's site", "site": ["Zn", "1a", 0.1609, 0.8238, 0.2469]}, "method": {"name": "r²SCAN supercell at one k-point, searched from several starting structures in PBEsol, corrected for its size, and set against HSE06's band edges", "program": "VASP 6.6.1, with our DFT code for the band edges and the permittivity, and pydefect 0.10.1 for the correction", "known_error": "Twenty-four acceptors' levels were 0.26 eV from measured ones on average, and mostly too deep, and localised holes were up to 0.8 eV too deep; formation energies were 0.5 eV off for Schottky and Frenkel pairs, nearly all in halides, and a like calculation of neutral oxygen vacancies was 0.8 eV off."}, "notes": ["The remaining notes are on the crystal's structure and ground state.", "The gap of an oxide of Zn, Cd, In or tetravalent Sn in r²SCAN is often half the real one."], "caution": "Some of these results are doubtful; see the notes after them.", "values": {"host_band_gap_eV": 2.61, "stable_charges": [0, -1], "further_charges_may_be_stable": true, "transition_levels": [{"charges": "0/-1", "above_valence_band_eV": 0.74, "below_conduction_band_eV": 1.87, "kind": "hole localised at the defect"}], "formation_energy_with_fermi_level_at_valence_band_top_eV": {"0": 2.37, "-1": 3.12}, "formation_energy_with_fermi_level_in_mid_gap_eV": 1.81, "growth_for_these_energies": {"chemical_potentials_from_elements_at_0_K_eV": {"Li": -1.82, "Zn": 0.0}, "in_equilibrium_with": ["the phases into which the crystal would decompose, in its place", "elemental Zn", "solid GaN from the Materials Project", "solid ZnGaON from our own calculations", "solid LiGaO₂ from the Materials Project", "solid ZnGa₂O₄ from the Materials Project"]}, "unpaired_electrons": {"0": 1, "-1": 0}, "capture_of_a_carrier": {"charge_before": 0, "captures": "electron", "zero_phonon_line_eV": 1.87, "relaxation_energy_eV": 0.65, "mean_phonon_energy_meV": 56, "huang_rhys_factor": 11.5, "classical_barrier_to_nonradiative_capture_eV": 0.57, "emission_peak_if_radiative_eV": 1.22, "emission_width_at_300_K_eV": 0.5}}, "structure": {"cell": {"a": 6.395, "b": 6.395, "c": 10.393, "alpha": 90.03, "beta": 90.05, "gamma": 119.99}, "sites": [["Zn", "1a", 0, 0, 0], ["Zn", "1a", 0.1609, 0.8238, 0.2469], ["Zn", "1a", 0.4902, 0.496, 0.4992], ["Zn", "1a", 0.6615, 0.8387, 0.7503], ["Ga", "1a", 0.1494, 0.3239, 0.7559], ["Ga", "1a", 0.1569, 0.3376, 0.2557], ["Ga", "1a", 0.1579, 0.8303, 0.7543], ["Ga", "1a", 0.4832, 0.9973, 0.0055], ["Ga", "1a", 0.4829, 0.487, 0.0044], ["Ga", "1a", 0.5011, 0.0031, 0.5057], ["Ga", "1a", 0.6481, 0.828, 0.2561], ["Ga", "1a", 0.6577, 0.3231, 0.7541], ["Ga", "1a", 0.6584, 0.3285, 0.2543], ["Ga", "1a", 0.983, 0.4841, 0.5039], ["Ga", "1a", 0.985, 0.0023, 0.5061], ["Ga", "1a", 0.9913, 0.4963, 0.0042], ["O", "1a", 0.1554, 0.8286, 0.4501], ["O", "1a", 0.4846, 0.4846, 0.7016], ["O", "1a", 0.6442, 0.8216, 0.9498], ["O", "1a", 0.9831, 1.0011, 0.1995], ["N", "1a", 0.1498, 0.326, 0.4403], ["N", "1a", 0.1599, 0.338, 0.9402], ["N", "1a", 0.16, 0.8228, 0.9407], ["N", "1a", 0.4841, 0.9993, 0.69], ["N", "1a", 0.4898, 0.4957, 0.1915], ["N", "1a", 0.4992, 0.0016, 0.1899], ["N", "1a", 0.6564, 0.3294, 0.9406], ["N", "1a", 0.6594, 0.3262, 0.4404], ["N", "1a", 0.6602, 0.8367, 0.441], ["N", "1a", 0.9837, 0.4865, 0.19], ["N", "1a", 0.9896, 0.4962, 0.6905], ["N", "1a", 0.9998, 0.9996, 0.6908]], "relaxed_in": "r²SCAN", "starting_structure": "a calculated one from the Open Quantum Materials Database"}, "ground_state": {"method": "r²SCAN", "program": "our DFT code", "energy_above_hull_meV_per_atom": 32, "magnetic_order": "none"}, "notes_on_the_results": {"notes": ["Charges from +1 to −1 were calculated, in a supercell of 96 atoms whose images lie 11.1 Å apart. There, at one mean-value k-point, away from Γ, VASP relaxed twelve defect structures with PBEsol, and then, with r²SCAN, the best at each charge that the defect held. A relaxation stops, often at its first step in the second functional, once it is predicted to gain under 4 meV more in the first or 8 meV in the second, and that gain is counted. One that runs out of steps may have up to 50 meV left. The size correction (after Kumagai and Oba) uses a static permittivity of 9.6 to 10.9 by axis. Of three sites it is on the one that is lowest at a charge of −1, by 0.04 and 0.49 eV in PBEsol. Its other charges were started only there, and on another site its levels may differ. Of the four sites that Zn has, only three were calculated.", "Aligned by the mean electrostatic potential, HSE06's valence-band top lies 0.64 eV below r²SCAN's, and its conduction-band bottom 0.30 eV above r²SCAN's, whose gap is 1.67 eV with the supercell's settings. Unless it is said below, a deep level stays put while those edges move, so its depth changes by that edge's shift.", "At the level (0/−1) the hole is localised on a single N (one with 3 Ga and 1 Li neighbours). Its energy is taken from the orbital that it empties, in the distorted cell with that orbital filled, since r²SCAN would spread it out, and moves with the valence-band top from r²SCAN to HSE06. It isn't known whether the defect can turn positive, since no starting structure put a second hole into the first one's distortion.", "At a charge of −1, it has 2 O at 1.98 to 2.07 Å and 2 N at 1.98 Å, where Zn had 2 N at 1.96 Å and 2 O at 2.03 to 2.11 Å. At a charge of 0 the defect has the localised hole. 56% of its orbital is on one N, with 10% on another N nearby. The first N's 3 bonds to Ga, of 1.89 Å, lengthen by 0.04 Å, and its bond to Li, of 1.98 Å, lengthens by 0.29 Å. The N moves 0.18 Å relative to those neighbours.", "By these energies the crystal can't form from N₂ and O₂ at 1000 K and 1 bar (−1.03 eV for N and −1.10 eV for O), so, of the growths that its competing phases allow, the one that needs the least of those gases is taken, whether or not it is the best. These energies put the crystal 32 meV per atom above its competing phases of other formulas, so it is taken as level with them, which narrows the chemical potentials' range or fixes them.", "At a charge of 0 the defect can capture an electron from the conduction-band bottom, which frees 1.87 eV. The atoms then move, by 1.7 amu^½ Å in mass-weighted distance, and give 0.65 eV to phonons, so the emission peaks at 1.22 eV. Of that relaxation, 0.17 eV is the correction for the cell's size, mostly for the ions' polarisation beyond it. The motion and its forces are only those within the cell. By the forces that set off that motion, the phonons' mean energy is 56 meV, and so the Huang–Rhys factor is 11. That makes the band 0.45 eV wide at half its height in the cold, and 0.50 eV at 300 K. The two states' parabolas cross 0.57 eV up, which is the classical barrier to capture without light. Any error in HSE06's gap passes into these energies. Stiff modes rule the phonons' mean energy, so the Huang–Rhys factor is a lower bound. In our tests in GaN, this method's emission peaks were 0.15 to 0.9 eV too low.", "With the Fermi level at the valence-band top, the formation energy is 6.46 eV at a charge of +1. By these runs that charge is never stable, and in a larger cell the defect may not keep it.", "Only the nearest neighbours are listed, so longer bonds may be left out. HSE06 often makes so wide a gap too narrow, by a few tenths of an eV or, in the widest, by over 2 eV, so levels may lie further from one edge or both than is given, and one just inside the true gap may be missed. The edges' error also passes into the formation energies of charged states, and of those with a shallow or localised carrier."]}, "run_times": {"this_property": ["Our DFT code, r²SCAN single point (32 atoms, 32 k-points): 27 s on 4 vCPUs (Intel Xeon 6975P-C).", "Our DFT code, HSE06 single point (32 atoms, 32 k-points): 8.1 min on 16 vCPUs (AMD EPYC).", "Our DFT code, r²SCAN single point with band energies (32 atoms, 60 k-points, bands at 4 k-points): 56 s on 16 vCPUs (Intel Xeon).", "Our DFT code, r²SCAN DFPT Γ-point phonons, permittivity and Born charges with their ground state (32 atoms, 60 k-points, 120-point k-mesh for the density and further k-points of its own for the field's response): 13 min on 16 vCPUs (AMD EPYC).", "pydefect, finite-size charge corrections, 14 runs: 2 to 4 s each on 4 vCPUs (AMD EPYC), summing to 35 s.", "Its runs, timed or not, include those on the perfect crystal, and any on an element, but not those behind its hull of competing phases."]}}